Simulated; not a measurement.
{"step": "SiF2I* → SiF2* + I*", "face": "PtSi(011)", "about": "Part of a network of reactions for the thermal atomic layer deposition of PtSi on itself. The slab was cut from the crystal at rev-vdW-DF2's lattice (a = 5.657, b = 3.626, c = 5.967 Å), and is 8.2 Å thick, with its lowest 50% of atoms held and Si outermost. In rev-vdW-DF2 it had the lowest surface energy of 37 endings of 9 low-index faces that aren't polar, each in its smallest cell, at chemical potentials midway between those of the film's equilibria with its two neighbouring solids. In rev-vdW-DF2's tests of this slab with Cl, CO and an adatom, a finer k-mesh than the energies' moved an energy of adsorption by up to 0.02 eV (1.4%), and more held layers by 0.11 eV (9.7%), where the percentages are of those energies' mean size.", "method": "Plane-wave PAW DFT in our DFT code. rev-vdW-DF2 made the structures and vibrations, from starts that learned potentials proposed, and r²SCAN+rVV10, optB88-vdW and RPBE are single points on those structures. optB88-vdW is close kin to rev-vdW-DF2, so their agreement shows little, and RPBE has no dispersion, so it binds large fragments too weakly. A star marks what is adsorbed. Each fragment is alone in its cell on a clean face, where a film that grows is crowded and rough. Energies are electronic, with no zero-point energy unless they say so. The slab is Pt48Si48, with its lowest 48 atoms held, in a cell of 1.58 nm² by 25 Å, with a dipole correction. Its k-mesh is 2×2 shifted for structures and 2×2 shifted for energies, which are extrapolated from a Gaussian smearing of 0.2 eV. Each energy had a search for lower electronic states. rev-vdW-DF2's also tested for a magnet, and the other methods have spin only where it found one. Wavenumbers are with the slab held still, so by the reduced mass the stretch of a bond to one of its atoms is too low, by up to about half where that atom is much the lighter. Reactants and products are each at their lowest found, and apart, from runs that aren't among those timed here. Atoms count as bonded within 1.22 times the sum of their covalent radii plus 0.1 Å, and hollows of different stacking aren't told apart.", "search": "The learned potential PET-MAD began 18 scans and 40 guesses with the bonds half made, and refined the lowest, which it also tried at 24 other places. Another learned potential climbed from 32 copies of the lowest tops. DFT tried 2 of the lowest paths, and a lower one may exist. Moves between sites and conformers are taken to be faster than the step. One calculator jumped between all these structures, which is the likely cause of any warning on its trajectory's energy.", "known_errors": ["Against 15 barriers of small molecules on Ru, Rh, Ir and NiAl, derived from measurements (three are those of functionals that match molecular beams, one of them RPBE), the mean absolute error was 0.41 eV (46% of the mean size) in rev-vdW-DF2, 0.50 (55%) in r²SCAN+rVV10, 0.35 (39%) in optB88-vdW and 0.16 (18%) in RPBE. On average rev-vdW-DF2 put the 7 from the gas 0.56 eV (77%) too low, the 5 splittings on the surface 0.29 eV (31%) too low and the 3 recombinations 0.28 eV (22%) too high. In rev-vdW-DF2, 29 differences between them of over 0.2 eV (0.87 on average) were 58% off, and 86% had the right sign. So rev-vdW-DF2 missed our pass mark (0.2 eV and 25%, with differences under 50% off and 85% right in sign). RPBE met it. Trends between faces are barely tested. No measured case had a halogen, a precursor or a large ligand, or was on Mo or a silicide.", "A random 162 steps were searched again on PET-MAD alone, about three times as hard and from another seed. In rev-vdW-DF2 its top was over 0.1 eV lower (about 14% of a typical barrier) in 24, and that much higher in 11. Only 10 of the lower ones were converged saddles that lead to the products, and those were at most 0.5 eV lower.", "As a test of the program alone, VASP made r²SCAN+rVV10 single points on the same structures for 1099 steps of smaller fragments without spin. Its barriers differed from our DFT code's by a mean 0.004 eV (0.6% of their mean size), and by at most 0.03."], "outcome": "The top is a saddle that was converged on DFT's forces, with a negative curvature along its mode. DFT relaxations from its two sides gave the structures before and after it. Those could stop at 0.05 eV/Å, so either may be a shelf and no true minimum.", "top_above_the_reactants_eV": {"rev-vdW-DF2": 0.07, "r²SCAN+rVV10": 0.09, "optB88-vdW": 0.12, "RPBE": 0.4, "range": "0.33 eV, 194% of their mean size (0.05 eV without RPBE)"}, "reaction_energy_eV": {"rev-vdW-DF2": -0.44, "r²SCAN+rVV10": -0.44, "optB88-vdW": -0.4, "RPBE": -0.26, "range": "0.18 eV, 47% of their mean size (0.04 eV without RPBE)", "signs": "agree"}, "rates": {"about": "By transition-state theory, at kT/h over the highest in free energy of the top and the two sides, with no tunnelling, diffusion or count of equivalent paths. Where two fragments meet, a constant is per site, and is to be multiplied by both coverages. The adsorbate's atoms vibrate harmonically on a rigid slab, with imaginary modes and those under 50 cm⁻¹ raised to that, which understates the entropy of what is loosely bound.", "°C": [200, 300, 400], "forward": {"rev-vdW-DF2_zero_point_change_to_the_top_eV": -0.02, "rev-vdW-DF2_prefactor_over_the_top_at_300_°C_per_s": "3.3e+12", "log10_rate_constant_per_s": {"rev-vdW-DF2": [12.0, 12.1, 12.2], "r²SCAN+rVV10": [11.8, 11.9, 12.1], "optB88-vdW": [11.5, 11.7, 11.8], "RPBE": [8.4, 9.2, 9.7], "range": [3.6, 2.9, 2.5], "range_without_RPBE": [0.5, 0.4, 0.4]}}, "backward": {"rev-vdW-DF2_zero_point_change_to_the_top_eV": -0.01, "rev-vdW-DF2_prefactor_over_the_top_at_300_°C_per_s": "3.8e+12", "log10_rate_constant_per_s": {"rev-vdW-DF2": [7.2, 8.2, 8.9], "r²SCAN+rVV10": [7.1, 8.0, 8.7], "optB88-vdW": [7.1, 8.1, 8.8], "RPBE": [5.6, 6.8, 7.7], "range": [1.6, 1.4, 1.2], "range_without_RPBE": [0.1, 0.2, 0.2]}}}, "in_rev-vdW-DF2": {"apart": {"SiF2I*": "Si to 1 Si", "SiF2*": "Si to 2 Pt and 1 Si", "I*": "I to 1 Si"}, "along_the_path": {"before": {"eV_against_the_top_on_the_structures_mesh": -0.03, "parting_Si2–I4_Å": 2.73, "bonded": "Si to 1 Pt; I to 1 Si"}, "top": {"eV_against_the_top_on_the_structures_mesh": 0.0, "parting_Si2–I4_Å": 2.92, "bonded": "Si to 1 Pt and 1 Si; I to 1 Si"}, "after": {"eV_against_the_top_on_the_structures_mesh": -0.33, "parting_Si2–I4_Å": 4.01, "bonded": "Si to 1 Pt and 1 Si; I to 1 Si"}}, "at_the_top": {"bonds_to_the_slab_Å": {"Si2–Pt(s)": [2.35], "Si2–Si(s)": [2.84], "I4–Si(s)": [2.58]}, "own_bonds_Å": {"F1–Si2": 1.6, "Si2–F3": 1.61, "Si2–I4": 2.92}, "bader_charge_e": 0.01, "bader_charges_e": {"F1": -0.87, "Si2": 2.08, "F3": -0.86, "I4": -0.34}, "work_function_eV": {"clean": 5.07, "with_it": 5.11}, "d_band_centre_of_the_bonded_atoms_when_clean_eV": -3.52, "largest_move_of_a_slab_atom_Å": 0.21, "wavenumbers_cm-1": "95i 36 51 63 113 150 162 172 187 348 809 864", "structure_Å": "F1 0.00 0.00 1.98; Si2 -1.40 -0.58 1.46; F3 -2.38 -0.49 2.73; I4 -0.51 -3.25 2.23; Pt(s) -2.18 -0.59 -0.76; Si(s) -2.00 1.86 0.13; Si(s) 0.31 -3.77 -0.16"}}, "run_times": ["a search for a fragment's poses with the learned potential PET-MAD (100 atoms): 496 s on 16 vCPUs (Intel Xeon).", "a search for a step's saddles with the learned potential PET-MAD (100 atoms): 1,027 s on 16 vCPUs (AMD EPYC).", "rev-vdW-DF2 search for a saddle and its ends in our DFT code, with the learned potential PET-MAD choosing the steps (100 atoms): 1,448 s on 16 vCPUs (AMD EPYC).", "rev-vdW-DF2 relaxation of a slab in our DFT code (96 atoms): 43 s on 16 vCPUs (AMD EPYC).", "rev-vdW-DF2 single point on a slab in our DFT code, with a search for lower electronic states, 3 runs (96 to 100 atoms): 25 to 587 s each on 16 vCPUs (AMD EPYC, Intel Xeon).", "r²SCAN+rVV10 single point on a slab in our DFT code, with a search for lower electronic states, 2 runs (96 to 100 atoms): 137 to 241 s each on 16 vCPUs (AMD EPYC, Intel Xeon).", "optB88-vdW single point on a slab in our DFT code, with a search for lower electronic states, 2 runs (96 to 100 atoms): 42 to 58 s each on 16 vCPUs (AMD EPYC, Intel Xeon).", "RPBE single point on a slab in our DFT code, with a search for lower electronic states, 2 runs (96 to 100 atoms): 25 to 38 s each on 16 vCPUs (AMD EPYC).", "searches for saddles and their ends with a learned potential, and not DFT (100 atoms): 14 s on one shared H100.", "rev-vdW-DF2 force constants of an adsorbate by finite differences in our DFT code (100 atoms): 1,966 s on 16 vCPUs (Intel Xeon)."]}